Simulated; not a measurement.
{"formula": "NaAg3S2", "space_group": "Fd-3m", "property": "band gap under pressure", "method": {"name": "r²SCAN, from cells of slightly less and more volume with the shape and atoms relaxed, at 0 K", "program": "dft", "known_error": "In our tests of r²SCAN on nine mostly stiff crystals without moments, the gap's dE/d ln V was on average 1.0 eV from the measured one and its dE/dP 7 meV per GPa, though a soft crystal's error per GPa can be many times that."}, "notes": ["The remaining notes are on the crystal's structure and ground state.", "r²SCAN puts Cu's and Ag's filled d levels too high, so such a compound's gap is typically 0.6 to 1.1 eV too narrow, and can close."], "caution": "The crystal's structure or ground state is in some doubt; see the notes after the results.", "structure": {"origin_choice": 2, "cell": {"a": 12.407}, "sites": [["Na", "16c", 0, 0, 0], ["Ag", "48f", 0.4534, 0.125, 0.125], ["S", "32e", 0.2359, 0.2359, 0.2359]], "relaxed_in": "r²SCAN", "starting_structure": "a measured one from the Crystallography Open Database"}, "values": {"gap_slope_with_pressure_meV_per_GPa": 37.2, "gap_slope_with_log_volume_eV": -1.3, "least_direct_gap_slope_with_log_volume_eV": -1.3, "hydrostatic_bulk_modulus_GPa": 34.9}, "ground_state": {"method": "r²SCAN", "program": "dft", "energy_above_hull_meV_per_atom": 0, "band_gap_eV": 1.44, "magnetic_order": "none"}, "notes_on_the_results": {"notes": ["With 2% less and more volume (steps of 0.02 in ln V), and the shape and atoms relaxed, the pressure changes by +0.75 and −0.65 GPa, which is a bulk modulus of 34.9 GPa.", "The r²SCAN gap changes by +28 meV when squeezed and by −24 meV when stretched, so dE/d ln V is −1.30 eV and dE/dP is 37.2 meV per GPa.", "The gap stays direct, so the least direct gap has nearly the same slope.", "The remaining notes are on the crystal's structure and ground state.", "Learned potentials relaxed some other structures of this formula and put them higher, and DFT didn't calculate them, so one may still be lower."]}, "run_times": {"this_property": ["r²SCAN relaxation in a fixed cell, 3 runs (24 atoms, 5×5×5 k-mesh): from 13 s (3 steps) to 16 s (2 steps) on 16 vCPUs (AMD EPYC), summing to 43 s.", "r²SCAN single point with band energies, 3 runs (24 atoms, 3×3×3 k-mesh, bands at 8 k-points): 15 to 19 s each on 4 vCPUs (AMD EPYC), summing to 52 s.", "Together these used 15 vCPU-minutes."]}}